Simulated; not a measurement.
{"formula": "Cs3KHg2F9", "space_group": "P-3m1", "property": "relaxed structure and formation energy", "method": {"name": "r²SCAN", "program": "dft", "known_error": "On oxides and halides in our tests, it missed measured formation enthalpies by 0.07 eV per atom and volumes by 1% on average. Its competing phases and elements may have used any of our builds. Put on one zero, their energies agreed within 0.13 meV per atom in nine of ten, but about one magnetic run in fifty ended in another state."}, "notes": ["A learned potential took the relaxation's first steps, and DFT finished it. No distortion of lower symmetry was looked for, except any that an order of spins or orbitals brings, so the crystal may be unstable against one.", "The values with spin–orbit coupling rest on a further run, with no atom moved and the spins started along c. All the others leave it out.", "The hull is built from a list of measured and predicted phases of these elements, in the same method. Most of those were relaxed by a learned potential and then loosely by DFT, which in a few left the potential's cell as it was.", "The states at the Fermi level are averaged over about 0.1 eV.", "A label such as Cs1 counts that element's sites, in the structure's order.", "The formation energy is relative to bcc Cs, bcc K, solid Hg and F₂ molecules.", "Our list of phases has no other structure of this formula, so none was compared.", "Without a U, r²SCAN can turn an insulating oxide or halide with moments into a metal.", "r²SCAN can give a metal moments that are too large, or that the real one lacks, and can choose the wrong order."], "caution": "Some of these results are doubtful; see the notes after them.", "structure": {"cell": {"a": 6.551, "c": 8.056}, "sites": [["Cs", "1a", 0, 0, 0], ["Cs", "2d", "1/3", "2/3", 0.3452], ["K", "1b", 0, 0, 0.5], ["Hg", "2d", "1/3", "2/3", 0.8446], ["F", "3e", 0.5, 0, 0], ["F", "6i", 0.1753, 0.8247, 0.689]], "relaxed_in": "r²SCAN", "before_relaxation": {"source": "a calculated one from the Alexandria database", "space_group": "P-3m1", "cell": {"a": 6.68, "c": 8.206}, "sites": [["Cs", "1a", 0, 0, 0], ["Cs", "2d", "1/3", "2/3", 0.3439], ["K", "1b", 0, 0, 0.5], ["Hg", "2d", "1/3", "2/3", 0.8434], ["F", "3e", 0.5, 0, 0], ["F", "6i", 0.1753, 0.8247, 0.6883]]}}, "values": {"formation_energy_eV_per_atom": -2.311, "energy_above_hull_meV_per_atom": 8, "cohesive_energy_eV_per_atom": 3.09, "band_gap_eV": 0.0, "states_at_fermi_level_per_eV_per_atom": 0.2, "unenhanced_sommerfeld_coefficient_mJ_per_K2_per_mol_of_atoms": 0.47, "density_g_per_cm3": 5.6, "volume_Å3_per_atom": 19.96, "magnetic_order": "ferromagnetic", "kind_of_order_is_decided_in_this_method": false, "net_moment_μB_per_formula_unit": 1.0, "formation_energy_with_spin_orbit_eV_per_atom": -2.311, "band_gap_with_spin_orbit_eV": 0.0, "states_at_fermi_level_with_spin_orbit_per_eV_per_atom": 0.2, "dimensions_of_bonding": 3, "is_polar": false, "nearest_neighbours_Å": {"Hg–F": 2.19, "K–F": 2.51, "Cs–F": 3.2}, "neighbours": {"Cs1": "12 F (6 at 3.20 and 6 at 3.28 Å) [CsF₁₂ cuboctahedron]", "Cs2": "12 F (6 at 3.29, 3 at 3.30 and 3 at 3.36 Å) [CsF₁₂ cuboctahedron]", "K": "6 F at 2.51 Å [KF₆ octahedron, angles 87 to 93°]", "Hg": "6 F (3 at 2.19 and 3 at 2.27 Å) [HgF₆ octahedron]", "F1": "2 Hg at 2.27 Å (180° apart) and 4 Cs (2 at 3.28 and 2 at 3.36 Å)", "F2": "1 Hg at 2.19 Å, 1 K at 2.51 Å and 4 Cs (1 at 3.20, 2 at 3.29 and 1 at 3.30 Å)"}, "shortest_distances_of_other_pairs_Å": {"Cs–K": 3.98, "Cs–Hg": 3.98}, "lowest_mixture_of_other_formulas": [{"formula": "Cs4KHg3F12", "space_group": "Im-3m", "share_of_atoms": 0.667, "formation_energy_eV_per_atom": -2.299, "structure_is_from": "Alexandria"}, {"formula": "Cs2KHgF6", "space_group": "Fm-3m", "share_of_atoms": 0.333, "formation_energy_eV_per_atom": -2.361, "structure_is_from": "Alexandria"}], "energy_above_that_mixture_meV_per_atom": 8}, "notes_on_the_results": {"notes": ["Through its 6 F, Hg shares corners with 3 Hg (Hg–F–Hg 180°). That count leaves out Cs and K.", "The relaxed crystal is itself among the listed phases, one from Alexandria.", "The magnetic order is undecided, since the lowest states are too close to rank with confidence.", "The Hg ions lie on a symmetry axis and, by a rough count from the net moment, may have their d level partly filled. Uniform strains that split it led to no clearly lower state, but no run started from a Jahn–Teller distortion that alternates from ion to ion. So r²SCAN could have missed a gap that needs such a distortion, or an order of the orbitals or charges.", "Its Fermi level lies about 0.2 eV below a gap of about 2.8 eV, with 1 hole between them for every 15 atoms."]}, "run_times": {"relaxation_and_ground_state": ["The learned potential PET-MAD, first guess at the structure, which DFT may not use (15 atoms): 11 s on 4 vCPUs (AMD EPYC).", "r²SCAN single point, 4 runs (15 atoms): from 7 s (100 k-points, light settings) to 47 s (100 k-points, spin-polarised, light settings) on 4 vCPUs, summing to 86 s.", "r²SCAN single point, 13 runs (spin-polarised): from 9 s (15 atoms, 144 k-points, light settings) to 33 s (30 atoms, 72 k-points, light settings) on 16 vCPUs (Intel Xeon), summing to 4.3 min.", "r²SCAN relaxation (15 atoms, 144 k-points, spin-polarised, 5 steps): 19 s on 16 vCPUs (Intel Xeon).", "r²SCAN single point with band energies, 2 runs (15 atoms, 288 k-points, spin-polarised): 16 s (bands at 23 k-points) and 25 s (bands at 104 k-points) on 16 vCPUs (Intel Xeon).", "r²SCAN single point with density of states (15 atoms, 100 k-points, 800-point k-mesh for the density of states, spin-polarised): 23 s on 16 vCPUs (Intel Xeon).", "r²SCAN+SOC single point with density of states (15 atoms, 100 k-points, 800-point k-mesh for the density of states): 2.1 min on 16 vCPUs (Intel Xeon).", "Together these used 2.2 vCPU-hours."]}}